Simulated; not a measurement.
{"formula": "NaLiNi(PO4)F", "space_group": "P2_1/c", "property": "phonon spectrum", "method": {"name": "harmonic phonons by finite displacements in r²SCAN+U", "program": "The DFT code for the forces and phonopy 4.13 for the interpolation, with our own scripts for the force constants and sums", "known_error": "In our tests of r²SCAN on magnetic insulators, mostly with a U, the highest optical frequency at Γ, without any longitudinal shift, was typically 1% from the measured one and at worst 35% (17 crystals), and the entropy, which lacks the spins' part, up to 22% too low (4)."}, "notes": ["The force constants are from frozen waves at 8 distinct wavevectors, on a superlattice that is at least 10 Å across.", "The LO–TO splitting is from Born charges and ε∞ found by perturbation theory with PBEsol+U, on the crystal as relaxed in PBEsol+U, with a U of 6.2 eV on Ni, so the longitudinal modes and the highest frequency are less sure than the rest.", "The optical frequencies at Γ are without the shift of the longitudinal modes.", "The sums over the modes are given whether or not the crystal survives to each temperature, and leave out anharmonicity, thermal expansion and the spins' part.", "An instability between the calculated wavevectors could be missed, as could a weak one to a uniform strain.", "The Debye temperature is that of a Debye spectrum with the same mean frequency, and can lie far from the usual one, which rests on the sound waves.", "The dispersion's lines are in the reciprocal axes of the conventional cell, and run from Γ up to the wave that doubles the primitive cell. A point with * is interpolated, which is least sure for the lowest branches, and can make a real mode imaginary. At ζ = 0 the longitudinal modes have their shift for that direction. Only the lowest and the highest modes are listed, and … stands for the rest.", "Wavevectors q are in the reciprocal axes of the conventional cell.", "The remaining notes are on the crystal's structure and ground state.", "In our tests on oxides of divalent Mn or Ni, the gap in r²SCAN with a U was mostly too narrow, by up to 1.8 eV.", "r²SCAN+U can choose the wrong magnetic order, or give one to a crystal that really has none."], "caution": "The crystal's structure or ground state is in some doubt; see the notes after the results.", "values": {"has_imaginary_modes": false, "highest_frequency_cm-1": 1165, "optical_frequencies_at_gamma_cm-1": [69, 90, 98, 110, 115, 119, 129, 131, 131, 139, 142, 147, 162, 163, 164, 167, 169, 169, 178, 182, 185, 188, 195, 198, 200, 203, 207, 211, 213, 222, 226, 234, 235, 236, 245, 245, 247, 252, 257, 260, 265, 280, 287, 288, 288, 306, 308, 313, 317, 319, 320, 333, 344, 346, 349, 355, 356, 377, 380, 380, 385, 385, 393, 402, 417, 441, 443, 449, 455, 473, 476, 477, 479, 486, 490, 490, 497, 553, 559, 582, 586, 592, 595, 600, 602, 606, 614, 614, 624, 950, 951, 951, 952, 1000, 1009, 1010, 1016, 1026, 1028, 1031, 1073, 1078, 1080, 1096, 1133], "highest_longitudinal_frequency_at_gamma_cm-1": 1162, "frequencies_at_zone_boundary_cm-1": {"q = (0, 1/2, 0)": [53, 53, 57, 57, 101, 101, 105, 105, 123, 123, 132, 132, 137, 137, 143, 143, 161, 161, 171, 171, 171, 171, 185, 185, 191, 191, 198, 198, 207, 207, 214, 214, 225, 225, 227, 227, 240, 240, 251, 251, 260, 260, 264, 264, 282, 282, 300, 300, 307, 307, 318, 318, 320, 320, 336, 336, 351, 351, 361, 361, 379, 379, 383, 383, 396, 396, 416, 416, 437, 437, 457, 457, 474, 474, 480, 480, 490, 490, 501, 501, 559, 559, 584, 584, 595, 595, 604, 604, 614, 614, 621, 621, 950, 950, 952, 952, 1003, 1003, 1017, 1017, 1027, 1027, 1062, 1062, 1090, 1090, 1134, 1134], "q = (1/2, 0, 0)": [68, 69, 87, 89, 98, 104, 112, 119, 121, 129, 131, 132, 132, 145, 152, 155, 159, 159, 165, 167, 170, 173, 174, 178, 180, 185, 186, 188, 197, 203, 208, 216, 218, 220, 229, 231, 237, 240, 245, 260, 260, 261, 267, 272, 281, 287, 287, 290, 302, 308, 327, 329, 332, 333, 342, 344, 345, 364, 366, 368, 371, 373, 393, 397, 400, 415, 420, 425, 440, 441, 445, 450, 471, 474, 475, 476, 487, 491, 498, 503, 558, 570, 574, 583, 588, 594, 601, 604, 612, 615, 616, 617, 950, 951, 951, 954, 1001, 1009, 1010, 1013, 1017, 1030, 1036, 1068, 1075, 1097, 1131, 1165], "q = (1/2, 0, 1/2)": [85, 85, 100, 100, 111, 111, 126, 126, 132, 132, 138, 138, 144, 144, 149, 149, 156, 156, 168, 168, 176, 176, 180, 180, 185, 185, 188, 188, 203, 203, 205, 205, 221, 221, 225, 225, 242, 242, 242, 242, 260, 260, 267, 267, 280, 280, 283, 283, 310, 310, 319, 319, 333, 333, 343, 343, 359, 359, 362, 362, 378, 378, 386, 386, 391, 391, 409, 409, 424, 424, 442, 442, 471, 471, 479, 479, 496, 496, 512, 512, 562, 562, 567, 567, 603, 603, 610, 610, 617, 617, 622, 622, 958, 958, 960, 960, 1012, 1012, 1032, 1032, 1038, 1038, 1063, 1063, 1086, 1086, 1104, 1104], "q = (1/2, 1/2, 0)": [86, 86, 92, 92, 103, 103, 106, 106, 116, 116, 122, 122, 143, 143, 149, 149, 154, 154, 164, 164, 169, 169, 172, 172, 195, 195, 198, 198, 206, 206, 211, 211, 221, 221, 231, 231, 238, 238, 247, 247, 253, 253, 263, 263, 290, 290, 295, 295, 304, 304, 326, 326, 332, 332, 344, 344, 356, 356, 370, 370, 377, 377, 388, 388, 402, 402, 420, 420, 438, 438, 451, 451, 472, 472, 476, 476, 494, 494, 501, 501, 568, 568, 572, 572, 598, 598, 602, 602, 610, 610, 617, 617, 950, 950, 953, 953, 1002, 1002, 1012, 1012, 1019, 1019, 1064, 1064, 1077, 1077, 1151, 1151], "q = (1/2, 1/2, 1/2)": [87, 87, 97, 97, 109, 109, 125, 125, 133, 133, 135, 135, 138, 138, 150, 150, 156, 156, 170, 170, 173, 173, 174, 174, 191, 191, 194, 194, 209, 209, 216, 216, 219, 219, 226, 226, 235, 235, 238, 238, 254, 254, 260, 260, 287, 287, 292, 292, 306, 306, 310, 310, 341, 341, 341, 341, 359, 359, 362, 362, 374, 374, 386, 386, 395, 395, 410, 410, 425, 425, 435, 435, 472, 472, 478, 478, 498, 498, 512, 512, 562, 562, 567, 567, 603, 603, 609, 609, 619, 619, 621, 621, 958, 958, 960, 960, 1012, 1012, 1028, 1028, 1049, 1049, 1051, 1051, 1090, 1090, 1104, 1104], "q = (0, 0, 1/2)": [95, 95, 103, 103, 118, 118, 123, 123, 126, 126, 138, 138, 147, 147, 155, 155, 157, 157, 162, 162, 174, 174, 183, 183, 187, 187, 198, 198, 207, 207, 213, 213, 219, 219, 227, 227, 236, 236, 241, 241, 249, 249, 257, 257, 281, 281, 290, 290, 303, 303, 318, 318, 323, 323, 337, 337, 347, 347, 356, 356, 372, 372, 384, 384, 398, 398, 406, 406, 427, 427, 435, 435, 475, 475, 486, 486, 496, 496, 502, 502, 572, 572, 575, 575, 602, 602, 611, 611, 620, 620, 623, 623, 956, 956, 960, 960, 1011, 1011, 1031, 1031, 1051, 1051, 1077, 1077, 1077, 1077, 1089, 1089], "q = (0, 1/2, 1/2)": [97, 97, 107, 107, 120, 120, 120, 120, 134, 134, 136, 136, 140, 140, 150, 150, 162, 162, 166, 166, 174, 174, 181, 181, 191, 191, 194, 194, 202, 202, 215, 215, 219, 219, 224, 224, 234, 234, 241, 241, 256, 256, 258, 258, 280, 280, 291, 291, 306, 306, 308, 308, 331, 331, 331, 331, 347, 347, 358, 358, 376, 376, 381, 381, 399, 399, 407, 407, 426, 426, 431, 431, 475, 475, 488, 488, 498, 498, 500, 500, 572, 572, 575, 575, 604, 604, 608, 608, 620, 620, 622, 622, 956, 956, 960, 960, 1012, 1012, 1027, 1027, 1055, 1055, 1075, 1075, 1081, 1081, 1087, 1087]}, "dispersion_cm-1": {"(ζ, 0, 0)": {"ζ = 0": [0, 0, 0, 69, 90, 97, 110, 115, 119, 129, 131, 135, 139, 142, 147, 161, 163, "…", 1073, 1078, 1096, 1123, 1162], "ζ = 1/4*": [42, 45, 72, 77, 94, 108, 109, 112, 118, 127, 128, 132, 135, 143, 151, "…", 1069, 1085, 1090, 1128, 1163], "ζ = 1/2": [68, 69, 87, 89, 98, 104, 112, 119, 121, 129, 131, 132, 132, 145, 152, "…", 1068, 1075, 1097, 1131, 1165]}, "(0, ζ, 0)": {"ζ = 0": [0, 0, 0, 69, 90, 98, 110, 115, 119, 129, 131, 131, 139, 142, 149, 163, 164, "…", 1073, 1080, 1096, 1131, 1133], "ζ = 1/4*": [27, 29, 52, 77, 81, 84, 111, 117, 128, 131, 132, 133, 139, 140, 142, "…", 1069, 1084, 1095, 1132, 1134], "ζ = 1/2": [53, 53, 57, 57, 101, 101, 105, 105, 123, 123, 132, 132, 137, 137, 143, 143, 161, 161, 171, 171, 171, 171, 185, 185, 191, 191, 198, 198, 207, 207, "…", 1017, 1017, 1027, 1027, 1062, 1062, 1090, 1090, 1134, 1134]}, "(0, 0, ζ)": {"ζ = 0": [0, 0, 0, 69, 90, 97, 110, 115, 119, 129, 131, 139, 142, 145, 147, 161, 163, "…", 1073, 1078, 1088, 1096, 1134], "ζ = 1/4*": [58, 60, 88, 101, 107, 111, 113, 119, 123, 126, 128, 133, 136, 146, 152, "…", 1073, 1080, 1085, 1089, 1114], "ζ = 1/2": [95, 95, 103, 103, 118, 118, 123, 123, 126, 126, 138, 138, 147, 147, 155, 155, 157, 157, 162, 162, 174, 174, 183, 183, 187, 187, 198, 198, 207, 207, "…", 1031, 1031, 1051, 1051, 1077, 1077, 1077, 1077, 1089, 1089]}}, "density_of_states": {"bin_width_cm-1": 100, "percent_of_modes": [4, 22, 19, 16, 12, 7, 6, 0, 0, 4, 10, 1]}, "mean_frequency_cm-1": 420, "mean_frequency_by_element_cm-1": {"Na": 175, "Li": 393, "Ni": 228, "P": 647, "O": 509, "F": 302}, "debye_temperature_of_the_mean_frequency_K": 806, "widest_gap_cm-1": 322, "branch_groups": [{"branches": 72, "range_cm-1": [0, 457], "kinetic_energy_percent": {"O": 33, "Na": 17, "Ni": 16, "F": 16, "Li": 12}}, {"branches": 8, "range_cm-1": [469, 518], "kinetic_energy_percent": {"O": 52, "Li": 36}}, {"branches": 12, "range_cm-1": [553, 628], "kinetic_energy_percent": {"O": 74, "P": 20}}, {"branches": 4, "range_cm-1": [950, 960], "kinetic_energy_percent": {"O": 95}}, {"branches": 12, "range_cm-1": [1000, 1165], "kinetic_energy_percent": {"O": 59, "P": 40}}], "zero_point_energy_meV_per_atom": 78.1, "vibrational_free_energy_meV_per_atom": {"50 K": 78, "100 K": 77, "200 K": 69, "298 K": 54, "600 K": -26, "1000 K": -186}, "vibrational_entropy_J_per_K_mol_atoms": {"50 K": 0.8, "100 K": 4.0, "200 K": 11.5, "298 K": 17.9, "600 K": 32.1, "1000 K": 44.0}, "isochoric_heat_capacity_J_per_K_mol_atoms": {"50 K": 2.3, "100 K": 7.3, "200 K": 14.2, "298 K": 17.9, "600 K": 22.3, "1000 K": 23.9}, "isochoric_specific_heat_at_298_K_J_per_g_K": 0.794, "mean_on_site_force_constant_N_per_m": {"Na": 47, "Li": 68, "Ni": 216, "P": 1020, "O": 340, "F": 114}, "rms_displacement_along_one_axis_at_298_K_Å": {"Na": 0.12, "Li": 0.114, "Ni": 0.072, "P": 0.067, "O": 0.096, "F": 0.093}, "rms_displacement_along_one_axis_at_0_K_Å": {"Na": 0.068, "Li": 0.084, "Ni": 0.04, "P": 0.04, "O": 0.059, "F": 0.059}, "rms_displacement_by_axis_at_298_K_Å": {"Na": {"a": 0.119, "b": 0.117, "c": 0.124}, "Li": {"a": 0.125, "b": 0.113, "c": 0.1}, "Ni": {"a": 0.075, "b": 0.07, "c": 0.069}, "P": {"a": 0.068, "b": 0.065, "c": 0.068}, "O": {"a": 0.101, "b": 0.093, "c": 0.093}, "F": {"a": 0.093, "b": 0.099, "c": 0.085}}}, "structure": {"cell": {"a": 6.782, "b": 11.174, "c": 5.011, "beta": 89.68}, "sites": [["Na", "4e", 0.0123, 0.1658, 0.2466], ["Li", "4e", 0.2386, 0.08, 0.7347], ["Ni", "4e", 0.4799, 0.1722, 0.266], ["P", "4e", 0.2561, 0.5817, 0.7263], ["O", "4e", 0.0433, 0.6244, 0.7633], ["O", "4e", 0.2826, 0.0417, 0.359], ["O", "4e", 0.3043, 0.5731, 0.4239], ["O", "4e", 0.3968, 0.6714, 0.8637], ["F", "4e", 0.29, 0.2118, 0.9622]], "relaxed_in": "r²SCAN+U (U = 2.4 eV on Ni)", "starting_structure": "a measured one from the Crystallography Open Database"}, "ground_state": {"method": "r²SCAN+U", "program": "dft", "energy_above_hull_meV_per_atom": 0, "magnetic_order": "ferromagnetic", "kind_of_order_is_decided_in_this_method": false}, "notes_on_the_results": {"notes": ["The zone's boundary is listed only where a wave doubles the cell. The softest mode there has 32% of its kinetic energy on O, 28% on Ni, 14% on P and 13% on Na.", "The forces are those of its calculated ferromagnetic order at 0 K.", "The remaining notes are on the crystal's structure and ground state.", "The magnetic order is undecided, since the lowest states are too close to rank with confidence.", "The gap depends on the order: in r²SCAN+U and on the same k-points, another state, with opposed spins and no net moment, has a gap that is 0.07 eV wider."]}, "run_times": {"this_property": ["r²SCAN+U single point, 247 runs (spin-polarised): from 18 s (36 atoms, 32 k-points) to 2.4 min (72 atoms, 16 k-points) on 16 vCPUs, summing to 3.5 h.", "PBEsol+U single point (36 atoms, 24 k-points, spin-polarised): 16 s on 4 vCPUs (AMD EPYC).", "PBEsol+U single point (36 atoms, 108 k-points, spin-polarised): 37 s on 16 vCPUs (Intel Xeon).", "PBEsol+U relaxation (36 atoms, 24 k-points, spin-polarised, 6 steps): 18 s on 16 vCPUs (AMD EPYC).", "PBEsol+U single point with band energies, 2 runs (36 atoms, 108 k-points, spin-polarised): 24 s (bands at 17 k-points) and 37 s (bands at 77 k-points) on 16 vCPUs (AMD EPYC).", "PBEsol+U DFPT permittivity and Born charges with their ground state (36 atoms, 24 k-points, further k-points of its own for the field's response, spin-polarised): 2.4 min on 16 vCPUs (Intel Xeon).", "phonopy, phonon spectrum and thermal properties from given force constants (36 atoms): 12 s on 4 vCPUs (AMD EPYC).", "phonopy, phonon density of states from given force constants (36 atoms): 5 s on 4 vCPUs (AMD EPYC).", "phonopy, phonon dispersion from given force constants (36 atoms): 2 s on 4 vCPUs (AMD EPYC).", "Together these used 57 vCPU-hours."]}}